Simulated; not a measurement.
{"formula": "In10SnS14", "space_group": "Pm", "property": "refractive index and optical absorption", "method": {"name": "r²SCAN by independent particles, moved to HSE06's gap, without excitons, local fields, phonons or spin–orbit coupling", "program": "dft", "known_error": "In our tests on 54 crystals with direct gaps over 1.2 eV, it missed the refractive index measured below the gap by 3% on average, while Abbe numbers were about a quarter too high, and absorption near the edge was often only half the measured."}, "notes": ["The onsets share the error of HSE06's gap. In our tests on 150 semiconductors to which it gave 1 to 4 eV, HSE06 missed the measured gap by 0.3 eV on average, and was up to about 1 eV too narrow in ionic ones.", "Coordinates of k are in the reciprocal axes of the conventional cell.", "The remaining notes are on the crystal's structure and ground state.", "The gap in r²SCAN is typically 20 to 30% too narrow, by our tests."], "caution": "Some of these results are doubtful; see the notes after them.", "structure": {"cell": {"a": 9.095, "b": 3.908, "c": 17.083, "beta": 101}, "sites": [["In", "1a", 0, 0, 0], ["In", "1a", 0.0162, 0, 0.5114], ["In", "1a", 0.2227, 0, 0.4116], ["In", "1a", 0.3954, 0, 0.661], ["In", "1a", 0.6939, 0, 0.1315], ["In", "1b", 0.0548, 0.5, 0.2067], ["In", "1b", 0.1135, 0.5, 0.7493], ["In", "1b", 0.3665, 0.5, 0.0617], ["In", "1b", 0.6728, 0.5, 0.5584], ["In", "1b", 0.8412, 0.5, 0.8019], ["Sn", "1a", 0.6596, 0, 0.3346], ["S", "1a", 0.1842, 0, 0.1377], ["S", "1a", 0.2899, 0, 0.7882], ["S", "1a", 0.4718, 0, 0.5166], ["S", "1a", 0.4939, 0, 0.0084], ["S", "1a", 0.7772, 0, 0.8828], ["S", "1a", 0.854, 0, 0.6125], ["S", "1a", 0.9001, 0, 0.2625], ["S", "1b", 0.1398, 0.5, 0.9515], ["S", "1b", 0.1864, 0.5, 0.6076], ["S", "1b", 0.2741, 0.5, 0.3286], ["S", "1b", 0.5573, 0.5, 0.195], ["S", "1b", 0.5877, 0.5, 0.6968], ["S", "1b", 0.8011, 0.5, 0.4325], ["S", "1b", 0.8535, 0.5, 0.0771]], "relaxed_in": "r²SCAN", "starting_structure": "a calculated one from the Alexandria database"}, "values": {"refractive_index_at_long_wavelengths": 2.76, "electronic_permittivity": 7.63, "refractive_index_at_589_nm": 3.11, "refractive_index_at_589_nm_by_polarisation": {"along b": 3.04, "at 47° from a": 3.13, "at 36° from c": 3.18}, "birefringence_at_long_wavelengths": 0.067, "birefringence_at_589_nm": 0.14, "abbe_number": null, "onset_of_direct_absorption_at_1_per_μm_eV": 1.88, "onset_above_band_gap_eV": 0.21, "onset_of_direct_absorption_at_10_per_μm_eV": 2.8, "direct_absorption_at_589_nm_per_μm": 2.6, "efficiency_of_an_ideal_solar_cell_0.5_μm_thick_by_direct_absorption_percent": 20.3}, "ground_state": {"method": "r²SCAN", "program": "dft", "energy_above_hull_meV_per_atom": 25, "magnetic_order": "none"}, "notes_on_the_results": {"notes": ["Every transition is moved up by 0.41 eV, which makes the least direct gap 1.85 eV, as in HSE06. The band gap in HSE06 is 1.67 eV, and without phonons nothing is absorbed between the two.", "The transition across r²SCAN's least direct gap, at a point near k = (0.01, 0, 0.2), is weak: its Kane energy 2|p|²/m is 0.14 eV, as a mean over polarisations. The first transition at that point whose mean Kane energy is 1 eV or more lies 1.50 eV higher.", "Some polarisation reaches 1 per μm at 1.85 eV, and at 2.26 eV all of them do, a spread of 0.42 eV. The first polarisation lies along c and the last along b, 90° apart.", "Up to 9 eV, the mean ε₂, smoothed by 0.1 eV, has a peak of 11 at 4.5 eV.", "Light of 589 nm lies above the direct gap, so the index there is the real part of a complex one, which we haven't tested and which can change fast with the wavelength. The mean index rises by 0.2478 from 656 to 486 nm, for an Abbe number of 8.5, which doesn't count, since the crystal absorbs at or near those wavelengths.", "Sunlight (AM1.5G) offers 23.5 mA/cm² above the band gap of 1.67 eV, of which a film 500 nm thick on a mirror, with no reflection at its front, absorbs 16.2 by direct transitions. With only the radiative loss of a perfect absorber with that gap, a film's efficiency would be 20.3%."]}, "run_times": {"this_property": ["HSE06 single point with band energies (25 atoms, 30 k-points, bands at 5 k-points): 79 s on 32 vCPUs (Intel Xeon).", "r²SCAN single point with independent-particle optics (25 atoms, 30 k-points, 224 bands, k·p interpolation between the k-points): 4.3 min on 4 vCPUs (Intel Xeon).", "r²SCAN single point with independent-particle optics (25 atoms, 30 k-points, 1 k-point for the optics, 37 empty bands): 2.1 min on 4 vCPUs (Intel Xeon).", "Together these used 68 vCPU-minutes."]}}